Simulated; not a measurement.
{"formula": "BiScWO6", "space_group": "P-31c", "property": "electronic permittivity and Born charges", "method": {"name": "HSE06 perturbation theory, with the ions held, on the structure from r²SCAN", "program": "dft", "known_error": "In our tests of HSE06 on 19 crystals without moments, the electronic permittivity was typically 2% from the measured one, and at worst 35% too low."}, "notes": ["The indices and the reflectance, at normal incidence, hold well below the gap and above the vibrations, and the polarisability is by Clausius and Mossotti's relation. A single permittivity is a mean over directions, and the single index and the reflectance follow from the mean electronic permittivity. The principal indices are listed lowest first, and the birefringence is their spread.", "Tensors have x along a and y in the plane of a and b, and a Born tensor is that of the atom at its site's listed position, with a row for each direction of the field.", "The values leave out spin–orbit coupling.", "The remaining notes are on the crystal's structure and ground state.", "The gap in r²SCAN is typically 20 to 30% too narrow, by our tests.", "With spin–orbit coupling a gap in r²SCAN is usually too narrow, so it needn't be nearer the real one than the gap without."], "caution": "Some of these results are doubtful; see the notes after them.", "structure": {"cell": {"a": 5.317, "c": 9.769}, "sites": [["Bi", "2b", 0, 0, 0], ["Sc", "2c", "1/3", "2/3", 0.25], ["W", "2d", "2/3", "1/3", 0.25], ["O", "12i", 0.0239, 0.377, 0.6402]], "relaxed_in": "r²SCAN", "starting_structure": "a calculated one from the Alexandria database"}, "values": {"electronic_permittivity": 5.36, "refractive_index": 2.31, "principal_refractive_indices": [2.287, 2.328, 2.328], "birefringence": 0.041, "reflectance_below_the_gap": 0.157, "electronic_polarisability_Å3_per_formula_unit": 16.9, "electronic_permittivity_tensor": [[5.42, 0, 0], [0, 5.42, 0], [0, 0, 5.23]], "born_charges_e": [{"site": "Bi", "mean": 5.57, "tensor": [[5.27, -0.75, 0], [0.75, 5.27, 0], [0, 0, 6.17]]}, {"site": "Sc", "mean": 3.73, "tensor": [[4.44, 0, 0], [0, 4.44, 0], [0, 0, 2.32]]}, {"site": "W", "mean": 8.68, "tensor": [[9.11, 0, 0], [0, 9.11, 0], [0, 0, 7.83]]}, {"site": "O", "mean": -3.0, "tensor": [[-2.66, -0.49, 0.17], [-0.58, -3.62, -1.95], [0.06, -1.94, -2.72]]}]}, "ground_state": {"method": "r²SCAN", "program": "dft", "energy_above_hull_meV_per_atom": 41, "magnetic_order": "none"}, "notes_on_the_results": {"notes": ["The structure's stability wasn't tested in HSE06. In r²SCAN a vibration at Γ is imaginary, at 80i cm⁻¹."]}, "run_times": {"this_property": ["HSE06 single point (18 atoms, 32 k-points): 12 s on 16 vCPUs (AMD EPYC).", "HSE06 DFPT permittivity and Born charges with their ground state (18 atoms, 32 k-points, further k-points of its own for the field's response): 81 s on 16 vCPUs (AMD EPYC).", "Together these used 25 vCPU-minutes."]}}